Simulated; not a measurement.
{"formula": "HgGe2Br4", "space_group": "Cm", "property": "effective masses", "method": {"name": "r²SCAN+rVV10 without spin–orbit coupling or phonons, as the bare bands' conductivity masses, averaged over each edge's carriers at 300 K", "program": "The DFT code and BoltzTraP2 26.3.1", "known_error": "In our tests against HSE06 with spin–orbit coupling, r²SCAN's mean masses were 8% off for the electrons of 12 semiconductors and 13% off for the holes of nine, which were mostly too light."}, "notes": ["The layers lie in the ab plane.", "A carrier's mass is the harmonic mean over directions.", "The distance to the next band is the least at one k-point, among the states within 0.1 eV of the edge.", "Spin–orbit coupling on its heavy atoms can change the masses markedly.", "Coordinates of k are in the reciprocal axes of the conventional cell.", "The remaining notes are on the crystal's structure and ground state.", "The gap of a halide in r²SCAN+rVV10 is typically 25 to 35% too narrow, by our tests."], "caution": "The crystal's structure or ground state is in some doubt; see the notes after the results.", "structure": {"cell": {"a": 10.394, "b": 7.746, "c": 6.147, "beta": 115.89}, "sites": [["Hg", "2a", 0, 0, 0], ["Ge", "4b", 0.1107, 0.247, 0.8017], ["Br", "2a", 0.1863, 0, 0.5992], ["Br", "2a", 0.6913, 0, 0.5568], ["Br", "4b", 0.3364, 0.2474, 0.1663]], "relaxed_in": "r²SCAN+rVV10", "starting_structure": "a calculated one from the Alexandria database"}, "values": {"electron_mass_mₑ": 0.63, "electron_masses_by_direction_mₑ": {"at 18° from a": 0.38, "along b": 0.65, "at 18° from the normal to the ab plane": 1.7}, "electron_mass_within_layers_mₑ": 0.5, "electron_density_of_states_mass_mₑ": 0.73, "effective_density_of_conduction_states_at_300_K_per_cm3": 1.6e+19, "conduction_bottom_at": "zone-boundary point k = (1, 0, 0)", "distance_to_the_next_conduction_band_eV": 0.13, "hole_mass_mₑ": 1.9, "hole_masses_by_direction_mₑ": {"at 2° from a": 0.94, "at 2° from the normal to the ab plane": 3.4, "along b": 4.4}, "hole_mass_within_layers_mₑ": 1.6, "hole_density_of_states_mass_mₑ": 4.2, "effective_density_of_valence_states_at_300_K_per_cm3": 2.2e+20, "valence_top_at": "near k = (1.2, 0, −0.31)", "distance_to_the_next_valence_band_eV": 1.02}, "ground_state": {"method": "r²SCAN+rVV10", "program": "dft", "energy_above_hull_meV_per_atom": 107, "magnetic_order": "none"}, "notes_on_the_results": {"notes": ["The remaining notes are on the crystal's structure and ground state.", "The crystal's relaxation moved far from the starting structure."]}, "run_times": {"this_property": ["r²SCAN+rVV10 single point with band energies, 2 runs (7 atoms, 45 k-points): 15 s (bands at 1 k-point) and 16 s (bands at 76 k-points) on 4 vCPUs.", "r²SCAN+rVV10 single point with band energies, 4 runs (7 atoms, 45 k-points): from 13 s (bands at 256 k-points) to 17 s (bands at 284 k-points) on 16 vCPUs (Intel Xeon), summing to 58 s.", "BoltzTraP2, band interpolation and Boltzmann transport (7 atoms, 3 bands, 580 irreducible k-points): 5 s on 4 vCPUs (Intel Xeon).", "Together these used 18 vCPU-minutes."]}}